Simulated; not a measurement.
{"material": "amorphous Hf₆₆Si₂₅Al₉ oxide", "family": "amorphous high-κ oxides", "design": {"base": "Hf", "second": "Si", "second_percent": 25, "third": "Al", "third_percent": 9, "fourth": null, "fourth_percent": 0, "nitrogen": 0}, "nominal_atomic_percent": {"Al": 3.05, "Hf": 22.34, "O": 66.16, "Si": 8.46}, "method": "One cell of this glass, which learned potentials quenched from the melt and DFT then relaxed. One cell's values scatter about the glass's. Springs kept the hot anions from pairing. So fast a quench leaves more disorder than a real glass has, and the composition may really crystallise or unmix. VASP then calculated the cells in r²SCAN+rVV10 at one k-point, without spin. A learned potential proposes how the ions follow a strain or a field, and directions in which it slides are pinned. That can leave one cell's modulus a fifth too high. The moduli are Voigt's averages, an upper bound. Neighbours are counted within 1.32 times the cation's usual distance to its three nearest anions, and their means are over the cations. The mean bond length averages each kind of bond's median. The formation energy is from the elements' crystals and molecules, with no correction. The electrons' responses are plain r²SCAN's. The spectrum is of independent electrons on a finer mesh, with the empty bands raised by HSE06's shift. Tauc's line is fitted where α is 30,000 to 200,000 per cm, and no gap is given where it ends well below the cells' lowest transitions. The index is at 633 nm, from ε∞ in a finite field, with that spectrum's dispersion.", "check_against_measurements": {"summary": "Against measurements on dense films and bulk glasses of oxides and oxynitrides, this method's mean error, and its root-mean-square error in a change, were: density 1% low and 5% (45 cases); Young's modulus 18% low and 21% (29 cases); index 1% high and 3% (34 cases); dielectric constant κ 3% low and 37% (76 cases); Tauc gap 13% low and 23% (31 cases, and 1 with no value). Over amorphous materials of all sorts, they were 1% high and 2% for 50 bond lengths, and 1% high and 13% for 53 coordination numbers. No formation energy or thermal conductivity was compared.", "properties": {"density": {"bar": "met", "least_change_taken_as_resolved": "12%"}, "Young's modulus": {"bar": "missed, with an error in a change of 21% (23% among films), against a bar of 11% and 64% for predicting no change", "least_change_taken_as_resolved": "26%"}, "refractive index": {"bar": "missed, with an error in a change of 4.1% among films, against a bar of 3.5% and 19% for predicting no change", "least_change_taken_as_resolved": "7%"}, "dielectric constant κ": {"bar": "missed, with an error in a change of 37% (45% among films), against a bar of 15% and 90% for predicting no change", "least_change_taken_as_resolved": "57%"}, "Tauc gap": {"bar": "missed, with an error in a change of 23%, against a bar of 9% and 39% for predicting no change", "least_change_taken_as_resolved": "26%"}, "mean bond length": {"bar": "missed, with an error in a change of 2.7% among films, against a bar of 2% and 22% for predicting no change", "least_change_taken_as_resolved": "4%"}, "mean coordination number": {"bar": "missed, with an error in a change of 13% (15% among films), against a bar of 10% and 69% for predicting no change", "least_change_taken_as_resolved": "17%"}}}, "atoms_in_the_cell": {"Al": 4, "Hf": 22, "O": 66, "Si": 8}, "density_g_per_cm3": 7.308, "youngs_modulus_gpa": 147.868, "mean_coordination": 5.706, "mean_bond_length_angstrom": 1.993, "formation_energy_ev_per_atom": -3.471, "static_dielectric_constant": 13.876, "refractive_index": 1.933, "tauc_gap_ev": 5.694, "bulk_modulus_gpa": 128.508, "shear_modulus_gpa": 56.515, "electronic_dielectric_constant": 3.646, "hse06_gap_between_levels_at_gamma_ev": 5.351, "failures": [], "structure_from_the_learned_potential": {"cubic_cell_side_angstrom": 10.677, "positions_angstrom": {"Al": [[0.949, 2.28, 10.039], [0.972, 5.19, 10.095], [2.756, 6.454, 5.599], [3.987, 3.472, 4.146]], "Hf": [[4.9, 5.082, 0.899], [9.614, 0.322, 0.984], [2.057, 3.133, 7.102], [0.183, 0.418, 7.945], [6.06, 8.159, 6.198], [0.321, 3.539, 2.512], [1.355, 8.496, 10.428], [4.627, 7.372, 3.403], [5.269, 8.006, 10.035], [6.552, 0.828, 0.665], [8.964, 2.801, 6.475], [5.662, 4.747, 6.022], [2.991, 8.674, 7.564], [10.137, 0.276, 4.167], [10.312, 8.213, 6.11], [7.477, 0.299, 7.965], [1.625, 9.056, 3.079], [8.174, 5.867, 4.163], [8.314, 5.536, 7.746], [8.595, 3.888, 10.456], [6.569, 1.11, 4.918], [9.038, 7.981, 9.546]], "O": [[4.208, 7.849, 5.442], [4.674, 5.83, 9.639], [2.254, 4.694, 8.899], [1.654, 4.946, 5.996], [6.639, 1.804, 2.645], [2.483, 7.191, 3.853], [1.443, 7.521, 1.655], [3.926, 5.108, 4.929], [2.943, 10.476, 6.622], [7.747, 4.21, 3.259], [0.449, 6.82, 9.791], [1.573, 7.723, 6.337], [8.454, 5.902, 9.78], [10.125, 9.078, 0.135], [5.053, 9.766, 0.459], [10.201, 3.707, 4.56], [8.315, 10.131, 3.698], [6.175, 6.239, 4.543], [3.801, 9.171, 2.72], [10.379, 10.244, 6.155], [4.633, 0.512, 4.641], [0.122, 10.142, 2.342], [1.885, 1.854, 8.635], [3.859, 3.424, 0.426], [9.613, 4.317, 1.451], [2.282, 9.94, 0.953], [3.02, 2.302, 5.532], [6.477, 6.351, 7.217], [1.038, 5.245, 3.456], [5.144, 4.0, 2.722], [3.562, 5.9, 2.207], [6.985, 1.904, 6.72], [6.148, 8.732, 3.915], [7.113, 8.312, 9.569], [3.438, 6.515, 7.374], [9.416, 7.232, 7.681], [5.472, 7.063, 1.218], [0.428, 2.114, 6.576], [9.996, 6.301, 5.104], [1.51, 5.026, 1.092], [9.129, 1.472, 7.973], [6.3, 0.809, 9.412], [8.12, 7.993, 5.343], [6.713, 3.986, 0.871], [8.676, 1.533, 4.938], [7.808, 10.143, 1.014], [10.656, 3.735, 9.8], [5.049, 8.676, 7.915], [1.261, 9.4, 8.533], [9.081, 9.728, 8.395], [0.031, 8.743, 4.23], [3.212, 8.15, 9.62], [4.282, 4.104, 7.507], [10.087, 1.718, 2.627], [10.658, 0.846, 10.026], [1.573, 2.272, 0.98], [10.063, 4.572, 6.948], [6.714, 10.112, 6.263], [4.062, 1.094, 1.545], [8.289, 1.917, 0.352], [8.228, 7.395, 2.867], [7.74, 4.554, 5.899], [2.756, 2.99, 2.967], [8.049, 3.718, 8.472], [5.55, 3.019, 4.964], [1.928, 0.162, 4.213]], "Si": [[3.69, 5.322, 8.425], [3.143, 0.624, 5.236], [7.774, 8.629, 3.807], [3.112, 2.467, 1.469], [6.646, 3.416, 2.462], [3.802, 10.149, 1.406], [0.112, 4.924, 5.455], [1.917, 6.091, 2.37]]}}, "structure_relaxed_by_dft": {"cubic_cell_side_angstrom": 10.649, "positions_angstrom": {"Al": [[0.939, 2.261, 10.018], [0.958, 5.17, 10.1], [2.774, 6.45, 5.596], [3.975, 3.462, 4.151]], "Hf": [[4.895, 5.067, 0.904], [9.577, 0.306, 0.978], [2.036, 3.15, 7.085], [0.205, 0.423, 7.915], [6.056, 8.134, 6.179], [0.295, 3.521, 2.496], [1.345, 8.475, 10.408], [4.624, 7.334, 3.39], [5.241, 7.99, 10.01], [6.521, 0.82, 0.655], [8.97, 2.802, 6.445], [5.666, 4.729, 6.006], [2.983, 8.656, 7.543], [10.125, 0.289, 4.163], [10.28, 8.202, 6.111], [7.464, 0.317, 7.942], [1.617, 9.038, 3.08], [8.169, 5.839, 4.135], [8.333, 5.524, 7.701], [8.557, 3.879, 10.415], [6.571, 1.094, 4.901], [9.005, 7.957, 9.537]], "O": [[4.196, 7.834, 5.431], [4.661, 5.817, 9.623], [2.236, 4.696, 8.889], [1.681, 4.941, 5.97], [6.612, 1.77, 2.637], [2.468, 7.15, 3.847], [1.443, 7.502, 1.66], [3.936, 5.114, 4.91], [2.907, 10.472, 6.617], [7.721, 4.175, 3.255], [0.433, 6.794, 9.795], [1.578, 7.71, 6.311], [8.421, 5.877, 9.749], [10.095, 9.058, 0.142], [5.033, 9.743, 0.466], [10.162, 3.684, 4.524], [8.295, 10.115, 3.691], [6.171, 6.221, 4.526], [3.789, 9.142, 2.723], [10.332, 10.223, 6.14], [4.62, 0.503, 4.623], [0.124, 10.119, 2.342], [1.866, 1.856, 8.604], [3.817, 3.438, 0.414], [9.559, 4.321, 1.445], [2.27, 9.923, 0.952], [3.029, 2.316, 5.523], [6.47, 6.325, 7.195], [0.997, 5.23, 3.498], [5.116, 3.973, 2.715], [3.544, 5.873, 2.203], [6.982, 1.909, 6.697], [6.134, 8.701, 3.907], [7.081, 8.282, 9.531], [3.438, 6.503, 7.364], [9.419, 7.214, 7.679], [5.46, 7.039, 1.235], [0.452, 2.09, 6.498], [9.966, 6.3, 5.093], [1.473, 5.003, 1.138], [9.132, 1.469, 7.944], [6.263, 0.809, 9.377], [8.107, 7.975, 5.327], [6.685, 3.945, 0.865], [8.655, 1.536, 4.914], [7.767, 10.095, 1.012], [10.621, 3.715, 9.786], [5.036, 8.654, 7.9], [1.238, 9.352, 8.498], [9.054, 9.695, 8.371], [0.026, 8.726, 4.226], [3.195, 8.126, 9.598], [4.267, 4.089, 7.486], [10.039, 1.714, 2.593], [10.632, 0.823, 9.997], [1.555, 2.26, 0.987], [10.086, 4.559, 6.887], [6.71, 10.081, 6.247], [4.047, 1.108, 1.555], [8.266, 1.899, 0.334], [8.216, 7.372, 2.846], [7.744, 4.554, 5.871], [2.733, 2.997, 2.976], [8.061, 3.7, 8.419], [5.554, 3.009, 4.943], [1.912, 0.181, 4.207]], "Si": [[3.68, 5.306, 8.412], [3.135, 0.64, 5.228], [7.762, 8.61, 3.785], [3.092, 2.477, 1.474], [6.618, 3.382, 2.463], [3.789, 10.132, 1.419], [0.165, 4.931, 5.348], [1.904, 6.081, 2.407]]}}, "run_times": ["melt and quench on the learned potential PET-MAD-S 1.6, 6 runs (98 to 101 atoms): 4,158 to 5,139 s each on 4 vCPUs (Intel Xeon).", "r²SCAN+rVV10 relaxation in VASP, 6 runs (98 to 101 atoms): 270 to 1,483 s each on 16 vCPUs (AMD EPYC, Intel Xeon).", "r²SCAN response to a field in VASP, 4 runs (100 to 101 atoms): 745 to 1,637 s each on 16 vCPUs (AMD EPYC, Intel Xeon).", "r²SCAN+rVV10 force constants in VASP, 4 runs (100 to 101 atoms): 518 to 784 s each on 16 vCPUs (AMD EPYC, Intel Xeon).", "r²SCAN+rVV10 elastic constants in VASP, 6 runs (98 to 101 atoms): 739 to 1,268 s each on 16 vCPUs (AMD EPYC, Intel Xeon).", "HSE06 levels in VASP, 4 runs (100 to 101 atoms): 141 to 313 s each on 16 vCPUs (AMD EPYC, Intel Xeon).", "r²SCAN optical spectrum in VASP, 4 runs (100 to 101 atoms): 512 to 1,023 s each on 16 vCPUs (AMD EPYC, Intel Xeon)."]}